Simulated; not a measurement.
{"formula": "Cs2SnPo3", "space_group": "C2/m", "property": "Bader charges", "method": {"name": "r²SCAN+rVV10, with Bader's analysis of the density", "program": "our DFT code", "known_error": "In our tests on over 100 crystals, our DFT code's and VASP's mean charges of an element differed by 0.01 e in the median, and by about 0.3 e at most, in perchlorates, where our DFT code's match a calculation with all the electrons."}, "notes": ["Sites are numbered by element in the order of the structure's list, and are given only where an element's atoms differ by 0.05 e or more.", "A Bader charge is not an oxidation state: in a salt it's usually smaller, and in an alloy it also counts how the atoms share the space.", "Our own script averages the atoms' charges, and gives any maximum of the density on a bond between two like atoms of a non-metal or metalloid to those atoms.", "The values leave out spin–orbit coupling.", "The remaining notes are on the crystal's structure and ground state.", "Nearly all the compounds of Po from which the hull is built are copies of like elements' compounds, so a missing competing phase is likelier than usual.", "The ground state's two gaps alone don't show whether spin–orbit coupling has inverted the bands.", "Without spin–orbit coupling, the gap in r²SCAN+rVV10 of a compound of Pb, Bi or Po can be far wider than the real one, as it is in PbTe and Bi₂Te₃.", "With spin–orbit coupling a gap in r²SCAN+rVV10 is usually too narrow, unless the bands are inverted, so it needn't be nearer the real one than the gap without."], "structure": {"cell": {"a": 14.834, "b": 7.965, "c": 11.132, "beta": 118.91}, "sites": [["Cs", "4i", 0.1067, 0, 0.3787], ["Cs", "4i", 0.3004, 0, 0.1523], ["Sn", "4i", 0.3833, 0, 0.8043], ["Po", "4g", 0, 0.2321, 0], ["Po", "4i", 0.1817, 0, 0.761], ["Po", "4i", 0.4126, 0, 0.5727]], "relaxed_in": "r²SCAN+rVV10", "starting_structure": "a guess, made by putting other elements into another crystal's structure, with its cell estimated from like compounds, by learned potentials and a fit to DFT's volumes"}, "values": {"mean_charges_e": {"Cs": 0.76, "Sn": 0.54, "Po": -0.69}, "charges_of_unlike_sites_e": {"Po1": -0.59, "Po2": -0.78, "Po3": -0.69}, "mean_basin_volumes_Å3": {"Cs": 42.5, "Sn": 29.2, "Po": 57.9}}, "ground_state": {"method": "r²SCAN+rVV10", "program": "our DFT code", "energy_above_hull_meV_per_atom": 32, "magnetic_order": "none"}, "notes_on_the_results": {"notes": ["The remaining notes are on the crystal's structure and ground state.", "Another structure of this formula, one built by analogy with a form of K₂SnTe₃, in space group Cmce, lies 9 meV per atom below the crystal."]}, "run_times": {"this_property": ["Our DFT code, r²SCAN+rVV10 single point with Bader charges (12 atoms, 72 k-points): 36 s on 16 vCPUs (Intel Xeon)."]}}